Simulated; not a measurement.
{"title": "HF breaking the Si–Ge dimer bond of (*Ge)₂(*GeH)Si(OH), with a second HF as the proton's relay, on Si₀.₅Ge₀.₅(100), with OH on each dimer's Si and H on its Ge, on alternate sides of the row, at site 4", "sort": "cleavage of a dimer bond", "process": "chemical etching, by neutral molecules or atoms in a vacuum, with no ions, light or solvent", "equation": "(*Ge)₂(*GeH)Si(OH) + HF(g) + HF(g) → (*Ge)₂SiF(OH) + *GeH₂ + HF(g)", "notation": "A star marks an atom that is bound to the rest of the solid, a dot a dangling bond, and (g) one molecule or atom in the gas.", "surface": "Si₀.₅Ge₀.₅(100), with OH on each dimer's Si and H on its Ge, on alternate sides of the row.", "molecules": ["HF, hydrogen fluoride"], "series": [{"series": "A molecule breaks one of a surface atom's bonds (the etchant: HF; the surface: Si₀.₅Ge₀.₅(100), with OH on each dimer's Si and H on its Ge, on alternate sides of the row; the site: 4; the bond: to *GeH (a dimer bond); the atom's end groups: (OH); the atom's bonds to the solid: 3)", "what_changes": "the proton's relay", "here": "HF"}, {"series": "A molecule breaks one of a surface atom's bonds (the etchant: HF; the proton's relay: HF; the surface: Si₀.₅Ge₀.₅(100), with OH on each dimer's Si and H on its Ge, on alternate sides of the row; the site: 4; the atom's end groups: (OH); the atom's bonds to the solid: 3; the kind of bond: one to the solid)", "what_changes": "the bond", "here": "to *GeH (a dimer bond)"}, {"series": "A molecule breaks one of a surface atom's bonds (the etchant: HF; the proton's relay: HF; the atom's end groups: (OH); the atom's bonds to the solid: 3; the kind of bond: one to the solid)", "what_changes": "the surface and its site, and where an atom has unlike bonds the one that breaks", "here": "Si₀.₅Ge₀.₅(100), with OH on each dimer's Si and H on its Ge, on alternate sides of the row; site 4; (*Ge)₂(*GeH)Si(OH); bond to *GeH (a dimer bond)"}], "method": {"slab": "The slab was cut from the bulk crystal, with 7 atomic layers and an H-capped back. The lowest 2 layers and their H are held. The best arrangements from annealing with the learned potential PET-MAD-S were at most 0.01 eV lower in DFT. For this record DFT relaxed all but the 32 held atoms of the slab's 84 (Ge₂₈Si₂₈H₂₄O₄), in a periodic cell of 11.07 by 11.07 Å at 90° (1.22 nm²) that is 27.5 Å high. The cell's sides and the held atoms' places were set beforehand, with our DFT code, another plane-wave PAW code.", "dft": "Plane-wave PAW DFT in VASP 6.6.1, with a cutoff of 500 eV, a 2×2 mesh of k-points shifted from Γ by 0.5 and 0.5 of a step, Gaussian smearing of 0.01 eV and a dipole correction. Each gas is one molecule in a box, at the same cutoff. The PAW datasets are VASP's F_GW_new, Ge_GW, Ge_d, H_GW, O_GW_new and Si, whose projectors are applied in real space on slabs. Of an element's two, the one with the d shell as valence is for its atoms in the bonds that the search named, those that leave, those bound to N, O or F before the step, and a gas's. Structures were converged on r²SCAN+rVV10's own forces, to 0.03 eV/Å unless a doubt says otherwise, by our optimiser, in which a learned potential only chooses the next point. Each energy is then a single point from a fresh start, with its total moment held at a whole number. Where a closed shell on a slab had orbitals that polarise easily, or a narrow gap, a start with opposed moments was tried too, and a triplet if that won, if the gap was narrow or, in r²SCAN+rVV10, if one atom had filled and empty levels close together. A molecule with a small gap was tried at other total moments. Other methods began from r²SCAN+rVV10's moments, and on a slab kept an open shell's total. The lowest state is given, and that search can miss a lower one. The values in HSE06-D3(BJ), rev-vdW-DF2 and RPBE are such single points on r²SCAN+rVV10's structures, and not those methods' own minima or saddles. RPBE has no dispersion term, so can put a state that dispersion binds, as it does a large adsorbed molecule, far too high. Short launches in RPBE start each run, seed its spins, and print the charges of r²SCAN+rVV10's orbitals, which they then hold still. Their energies and forces, of which VASP can warn, aren't used. HSE06's exact exchange is on VASP's coarser grid (PRECFOCK = Fast), which by an estimate puts about 1% of such cases off by 0.02 to 0.05 eV, or over 10% of a small value.", "search": "Paths were searched with the potential PET-MAD (PET-MAD-S 1.6, learned from r²SCAN without spin), with D3(BJ) added. From 1 choice of reacting atoms it relaxed 173 poses with the bonds half made, tried to climb from 23 of them to saddles, and drove the bonds from 16 other starts, and found 15 paths, repeats included. 3 of the lowest paths were then tried in DFT. The record gives one that runs downhill from the gas if there is one, and otherwise the lowest, preferring those without side reactions. Each saddle has a negative curvature in DFT, and was followed down on both sides. A lower path, or another reaction altogether, may exist. Any barrier between the gas and the path's start wasn't searched for in DFT. Beside those counts, a second search from 34 new starts, with another learned potential, offered DFT no further path. The lowest product was also sought by a second search, from new starts. Adsorbed forms were then sought again, by 236 relaxations on PET-MAD, this time also keeping those in which a proton passes to a base. DFT relaxed none of the new forms. DFT also relaxed an adsorbed form that an earlier search had met on this surface, for this step or another. That gave the adsorbed complex.", "zero_point_terms": "They are harmonic, from the vibrations of 13 atoms at and around the reacting bonds, with all the others held. DFT's are from central differences of 0.03 Å, which soften the turning of an X–H, so that a free H₂'s or HF's reads up to about 200i cm⁻¹. "}, "known_errors": ["Where 17 saddles from the same search were set against experiments, mostly for small molecules on silicon and metals, r²SCAN+rVV10's energy from the gas was off by 0.38 eV on average (70% of their mean size), and too low in 16. Against seven measured activation energies of eliminations from silanes, halodisilanes and germanes in the gas, r²SCAN+rVV10 with zero-point terms was off by 0.18 eV on average (8%), and missed our mark on the changes between like reactions (0.28 eV off, or about 100% of their mean size). On those molecules ωB97M-V (7%) and CCSD(T) (5%) met our marks. The highest step of one atom's removal didn't predict the measured activation energies of eight whole etches of Si and SiO₂, and missed our mark. Three of those, all by halogens or their atoms, had a stage for which no path to a stable product was found, and the other five were off by 0.8 eV on average (about 80%). These checks, and any counts of repeated searches, are from calculations in our DFT code, another code. The quickest 26 of 28 steps that were searched afresh in both codes had the same sort of outcome, though in one a search found only a part of the path. Their r²SCAN+rVV10 barriers and other energies differed by a mean 0.018 eV (under 2%), and by at most 0.05 eV but for two reaction energies (0.13 and 0.28 eV), whose searches probably found different products. The other 2 weren't compared.", "In a random 44 steps with a whole barrier, a harder search from another seed moved that by a mean 0.04 eV (3%), and lowered no highest saddle by over 0.05 eV, but in two it found only a barrier 0.3 or 0.5 eV (5 or 48%) higher. Of eight with a partial or stray path, it lowered one by 1.05 eV (75% of those barriers' mean). Of 11 with no barrier, it gave a saddle in one. ", "Energies are electronic ones, extrapolated to no smearing, with no zero-point, thermal or entropy terms and no spin–orbit coupling. They hold for this slab and coverage, and the slab's size wasn't varied for this case.", "A lower adsorbed form may still lie nearby. "], "doubts": ["The alloy is one random arrangement, with each layer half Ge and every dimer Si–Ge, whereas Ge gathers at a real face.", "Some of these results are doubtful; see the notes after them."], "reacting_bonds": {"mechanism_searched": "The reacting Si atom gains F, and the Ge atom from which it parts gains H. The proton goes by way of a second HF, which takes it and gives up one of its own.", "site_and_mechanism": "by a relay", "bonds_to_form": ["Si53–F85", "F87–H86", "Ge50–H88"], "bonds_to_break": ["F85–H86", "F87–H88", "Si53–Ge50"]}, "outcome": "Two saddles were found on the path.", "values": [{"quantity": "barrier", "definition": "The energy of saddle 1 less that of the adsorbed complex. It's the path's largest rise from a minimum to a later saddle. The path itself starts 0.59 eV above the latter, and no barrier between those two was calculated.", "eV": {"r²SCAN+rVV10": 1.54, "HSE06-D3(BJ)": 1.71, "rev-vdW-DF2": 1.46, "RPBE": 1.42}, "agreement": "The slab's 3 methods with dispersion span 0.25 eV, or 16% of r²SCAN+rVV10's value.", "zero_point_term_to_add_eV": {"r²SCAN+rVV10": -0.15}}, {"quantity": "saddle's energy from the gas", "definition": "The energy of saddle 1 less that of the reactants apart. It's negative where the saddle lies below the gas's level.", "eV": {"r²SCAN+rVV10": 0.11, "HSE06-D3(BJ)": 0.42, "rev-vdW-DF2": 0.12, "RPBE": 0.77}, "agreement": "The slab's 3 methods with dispersion agree on the sign, and span 0.31 eV, or 282% of r²SCAN+rVV10's value. RPBE, without dispersion, has the same sign as r²SCAN+rVV10.", "zero_point_term_to_add_eV": {"r²SCAN+rVV10": 0.02}}, {"quantity": "reverse barrier", "definition": "The energy of saddle 1 less that of the path's end. It's the largest such rise on the way back from the path's end.", "eV": {"r²SCAN+rVV10": 2.03, "HSE06-D3(BJ)": 2.09, "rev-vdW-DF2": 1.79, "RPBE": 1.73}, "agreement": "The slab's 3 methods with dispersion span 0.30 eV, or 15% of r²SCAN+rVV10's value.", "zero_point_term_to_add_eV": {"r²SCAN+rVV10": -0.08}}, {"quantity": "adsorption energy", "definition": "The energy of the adsorbed complex less that of the reactants apart. It's negative where the gas binds, before it reacts. Only places near the reacting sites were searched.", "eV": {"r²SCAN+rVV10": -1.43, "HSE06-D3(BJ)": -1.29, "rev-vdW-DF2": -1.34, "RPBE": -0.65}, "agreement": "The slab's 3 methods with dispersion agree on the sign, and span 0.14 eV, or 10% of r²SCAN+rVV10's value. RPBE, without dispersion, has the same sign as r²SCAN+rVV10.", "zero_point_term_to_add_eV": {"r²SCAN+rVV10": 0.17}}, {"quantity": "reaction energy", "definition": "The energy of the products apart less that of the reactants apart. It's negative where the step releases energy. The surface after was relaxed from this path's end, and may not be in its lowest form.", "eV": {"r²SCAN+rVV10": -1.42, "HSE06-D3(BJ)": -1.24, "rev-vdW-DF2": -1.23, "RPBE": -0.76}, "agreement": "The slab's 3 methods with dispersion agree on the sign, and span 0.19 eV, or 13% of r²SCAN+rVV10's value. RPBE, without dispersion, has the same sign as r²SCAN+rVV10.", "zero_point_term_to_add_eV": {"r²SCAN+rVV10": 0.03}}, {"quantity": "reaction energy to the lowest product found", "definition": "The same equation's energy, to the lowest product of a separate search over sites and conformers, which a learned potential proposed and DFT relaxed. No path to that product was calculated. This case's series take this value. Its route or site: by a relay. In it Ge50 is bonded to H88, H75, Si47 and Si42; Si53 is bonded to F85, O79, Ge46 and Ge45; F85 is bonded to Si53; H88 is bonded to Ge50.", "eV": {"r²SCAN+rVV10": -1.5, "HSE06-D3(BJ)": -1.31, "rev-vdW-DF2": -1.31, "RPBE": -0.85}, "agreement": "The slab's 3 methods with dispersion agree on the sign, and span 0.19 eV, or 13% of r²SCAN+rVV10's value. RPBE, without dispersion, has the same sign as r²SCAN+rVV10."}, {"quantity": "reaction energy before anything leaves", "definition": "The energy of the path's end less that of the reactants apart.", "eV": {"r²SCAN+rVV10": -1.92, "HSE06-D3(BJ)": -1.68, "rev-vdW-DF2": -1.67, "RPBE": -0.96}, "agreement": "The slab's 3 methods with dispersion agree on the sign, and span 0.25 eV, or 13% of r²SCAN+rVV10's value. RPBE, without dispersion, has the same sign as r²SCAN+rVV10.", "zero_point_term_to_add_eV": {"r²SCAN+rVV10": 0.1}}, {"quantity": "desorption energy of what leaves", "definition": "The energy of the products apart less that of the path's end. It includes the surface's relaxation afterwards, and no barrier to it was searched for.", "eV": {"r²SCAN+rVV10": 0.5, "HSE06-D3(BJ)": 0.44, "rev-vdW-DF2": 0.44, "RPBE": 0.2}, "agreement": "The slab's 3 methods with dispersion agree on the sign, and span 0.06 eV, or 12% of r²SCAN+rVV10's value. RPBE, without dispersion, has the same sign as r²SCAN+rVV10.", "zero_point_term_to_add_eV": {"r²SCAN+rVV10": -0.07}}], "rate_constants": {"about": "log₁₀ of rates in s⁻¹ over one saddle at one site, by harmonic transition-state theory. Each takes its method's energies, and r²SCAN+rVV10's quantum vibrations of the atoms that the zero-point terms cover, with those under 50 cm⁻¹ raised to that. The spread is that of the methods with dispersion. It isn't the whole error, since tunnelling, other paths, anharmonic motion and the other atoms' entropy are left out. None is given where a barrier is too low for the theory, or from a molecule that the method binds by under 3kT. They haven't been checked against measurements, and aren't rates of growth or etching.", "tables": [{"of": "From the adsorbed complex over saddle 1. The molecule can desorb instead, so this doesn't rank gases by how readily they react.", "rates": [{"celsius": 25, "log10_per_second": {"r²SCAN+rVV10": -11.1, "HSE06-D3(BJ)": -14.0, "rev-vdW-DF2": -9.7, "RPBE": -9.1}, "spread_in_decades": 4.3}, {"celsius": 250, "log10_per_second": {"r²SCAN+rVV10": -0.9, "HSE06-D3(BJ)": -2.6, "rev-vdW-DF2": -0.1, "RPBE": 0.2}, "spread_in_decades": 2.5}, {"celsius": 600, "log10_per_second": {"r²SCAN+rVV10": 4.6, "HSE06-D3(BJ)": 3.6, "rev-vdW-DF2": 5.0, "RPBE": 5.2}, "spread_in_decades": 1.4}]}, {"of": "Backwards from the path's end over saddle 1. The molecule can desorb instead, so this doesn't rank gases by how readily they react.", "rates": [{"celsius": 25, "log10_per_second": {"r²SCAN+rVV10": -20.7, "HSE06-D3(BJ)": -21.9, "rev-vdW-DF2": -16.6, "RPBE": -15.7}, "spread_in_decades": 5.3}, {"celsius": 250, "log10_per_second": {"r²SCAN+rVV10": -6.6, "HSE06-D3(BJ)": -7.2, "rev-vdW-DF2": -4.3, "RPBE": null}, "spread_in_decades": 2.9}, {"celsius": 600, "log10_per_second": {"r²SCAN+rVV10": 0.9, "HSE06-D3(BJ)": 0.5, "rev-vdW-DF2": 2.3, "RPBE": null}, "spread_in_decades": 1.8}]}]}, "notes": ["Where two minima follow each other on the path, the saddle between them wasn't located. They can differ in conformation or in bonding."], "states": {"about": "All of these are r²SCAN+rVV10's, unless a key names another method. An atom's number is its place in the cell, and a bonded neighbour is any atom within about 1.3 times the sum of the covalent radii, which at a saddle can be a mere contact. Energies count from the surface before the step, with any arriving gas far away. An imaginary wavenumber is from DFT's curvature along a direction that the optimiser's model gave, so its size is roughly a lower limit. Stiff vibrations are the harmonic ones above 1300 cm⁻¹, of the atoms around the reacting bonds alone. A slab's gap and edges are those of the whole thin slab at its k-points, surface states and underside included, so they aren't the material's own. Those points omit Γ, so they can overstate even the slab's gap, and serve only to compare states. Where a molecule has no bound empty level, its LUMO is a state of its box. The dipole is the whole cell's, and is positive where its positive end is on top. Bader's charges are left out where their basins were doubtful, and on a slab with covalent bonds between like atoms, where their signs can mislead. Hirshfeld's are on another scale, and are usually several times smaller. ", "in_order": [{"state": "the surface before the step", "is": "a minimum", "lengths_Å": {"Si53–Ge50": 2.46}, "stiff_vibrations_per_cm": [2035, 3806], "bonded_neighbours_Å": {"Ge50": "H75 1.54, Si47 2.40, Si42 2.41, Si53 2.46", "Si53": "O79 1.66, Ge46 2.39, Ge45 2.39, Ge50 2.46"}, "hirshfeld_charges_e": {"Ge50": 0.04, "Si53": 0.18}, "gap_eV": {"r²SCAN+rVV10": 1.49, "HSE06-D3(BJ)": 1.89}, "band_edges_from_the_vacuum_eV": {"r²SCAN+rVV10": {"highest_filled": -4.72, "lowest_empty": -3.23}, "HSE06-D3(BJ)": {"highest_filled": -4.98, "lowest_empty": -3.1}}, "dipole_e_Å": 0.22}, {"state": "the first arriving gas", "is": "a molecule of HF", "lengths_Å": {"F85–H86": 0.92}, "stiff_vibrations_per_cm": [4055], "bonded_neighbours_Å": {"F85": "H86 0.92", "H86": "F85 0.92"}, "hirshfeld_charges_e": {"F85": -0.22, "H86": 0.22}, "homo_lumo_gap_eV": {"r²SCAN+rVV10": 9.72, "HSE06-D3(BJ)": 10.73}}, {"state": "the second arriving gas", "is": "a molecule of HF", "lengths_Å": {"F87–H88": 0.92}, "stiff_vibrations_per_cm": [4055], "bonded_neighbours_Å": {"F87": "H88 0.92", "H88": "F87 0.92"}, "hirshfeld_charges_e": {"F87": -0.22, "H88": 0.22}, "homo_lumo_gap_eV": {"r²SCAN+rVV10": 9.72, "HSE06-D3(BJ)": 10.73}}, {"state": "the adsorbed complex", "is": "a minimum off the path, the lowest that was found with the gas whole, which may lie at another site", "energy_eV": -1.43, "lengths_Å": {"F87–H86": 3.4, "F85–H86": 0.97, "F87–H88": 0.96, "H86–O79": 1.56, "H88–O73": 1.59}, "stiff_vibrations_per_cm": [2044, 3038, 3148, 3651], "bonded_neighbours_Å": {"O73": "H74 0.96, Si49 1.70", "O79": "H80 0.97, Si53 1.69", "F85": "H86 0.97", "H86": "F85 0.97", "F87": "H88 0.96", "H88": "F87 0.96"}, "hirshfeld_charges_e": {"O73": -0.24, "O79": -0.24, "F85": -0.19, "H86": 0.13, "F87": -0.2, "H88": 0.13}, "gap_eV": {"r²SCAN+rVV10": 1.46, "HSE06-D3(BJ)": 1.87}, "dipole_e_Å": 0.06}, {"state": "the path's start", "is": "a minimum", "energy_eV": -0.84, "lengths_Å": {"Si53–F85": 3.77, "F87–H86": 1.64, "Ge50–H88": 2.58, "F85–H86": 0.94, "F87–H88": 0.97, "Si53–Ge50": 2.47}}, {"state": "saddle 1", "is": "a saddle", "energy_eV": 0.11, "lengths_Å": {"Si53–F85": 3.62, "F87–H86": 1.42, "Ge50–H88": 1.82, "F85–H86": 0.98, "F87–H88": 1.38, "Si53–Ge50": 2.91}, "angles_deg": {"H86–F85–Si53": 61, "Ge50–Si53–F85": 97, "F85–H86–F87": 168, "H88–F87–H86": 117, "F87–H88–Ge50": 128, "Si53–Ge50–H88": 38}, "imaginary_wavenumber_per_cm": 987, "stiff_vibrations_per_cm": [2090, 2870, 3390], "bonded_neighbours_Å": {"Ge50": "H75 1.53, H88 1.82, Si47 2.39, Si42 2.40, Si53 2.91", "Si53": "O79 1.62, H88 1.86, Ge46 2.38, Ge45 2.41, Ge50 2.91", "F85": "H86 0.98", "H86": "F85 0.98", "F87": "none", "H88": "Ge50 1.82, Si53 1.86"}, "hirshfeld_charges_e": {"Ge50": 0.12, "Si53": 0.24, "F85": -0.21, "H86": 0.12, "F87": -0.2, "H88": 0.01}, "gap_eV": {"r²SCAN+rVV10": 1.53, "HSE06-D3(BJ)": 1.94}, "dipole_e_Å": -0.32}, {"state": "intermediate 1", "is": "a minimum", "energy_eV": -0.51, "lengths_Å": {"Si53–F85": 3.45, "F87–H86": 1.2, "Ge50–H88": 1.68, "F85–H86": 1.08, "F87–H88": 2.55, "Si53–Ge50": 3.34}, "other_bonds_since_the_reactants": "Si53–H88 formed"}, {"state": "intermediate 2", "is": "a minimum", "energy_eV": -0.64, "lengths_Å": {"Si53–F85": 3.62, "F87–H86": 1.52, "Ge50–H88": 1.7, "F85–H86": 0.96, "F87–H88": 2.84, "Si53–Ge50": 3.36}, "other_bonds_since_the_reactants": "Si49–F87 and Si53–H88 formed"}, {"state": "saddle 2", "is": "a saddle", "energy_eV": -0.25, "lengths_Å": {"Si53–F85": 2.25, "F87–H86": 1.31, "Ge50–H88": 1.67, "F85–H86": 1.02, "F87–H88": 3.04, "Si53–Ge50": 3.45}, "angles_deg": {"H86–F85–Si53": 117, "Ge50–Si53–F85": 72, "F85–H86–F87": 178, "H88–F87–H86": 50, "F87–H88–Ge50": 75, "Si53–Ge50–H88": 7}, "stiff_vibrations_per_cm": [1442, 2096, 2356, 3789], "bonded_neighbours_Å": {"Ge50": "H75 1.53, H88 1.67, Si47 2.36, Si42 2.40", "Si53": "O79 1.64, H88 1.80, F85 2.25, Ge46 2.38, Ge45 2.39", "F85": "H86 1.02, Si53 2.25", "H86": "F85 1.02", "F87": "Si49 1.89", "H88": "Ge50 1.67, Si53 1.80"}, "hirshfeld_charges_e": {"Ge50": 0.15, "Si53": 0.29, "F85": -0.16, "H86": 0.12, "F87": -0.17, "H88": -0.08}, "gap_eV": {"r²SCAN+rVV10": 1.24, "HSE06-D3(BJ)": 1.67}, "dipole_e_Å": 0.22, "other_bonds_since_the_reactants": "Si49–F87 formed"}, {"state": "the path's end", "is": "a minimum", "energy_eV": -1.92, "lengths_Å": {"Si53–F85": 1.64, "F87–H86": 0.94, "Ge50–H88": 1.53, "F85–H86": 1.68, "F87–H88": 2.74, "Si53–Ge50": 4.27}, "stiff_vibrations_per_cm": [2095, 2145, 3678, 3799], "bonded_neighbours_Å": {"Ge50": "H88 1.53, H75 1.54, Si47 2.39, Si42 2.40", "Si53": "O79 1.64, F85 1.64, Ge46 2.37, Ge45 2.38", "F85": "Si53 1.64", "H86": "F87 0.94", "F87": "H86 0.94", "H88": "Ge50 1.53"}, "hirshfeld_charges_e": {"Ge50": 0.1, "Si53": 0.31, "F85": -0.15, "H86": 0.15, "F87": -0.18, "H88": -0.06}, "gap_eV": {"r²SCAN+rVV10": 1.54, "HSE06-D3(BJ)": 1.95}, "dipole_e_Å": 0.0}, {"state": "the surface after the step", "is": "a minimum", "lengths_Å": {"Si53–F85": 1.61, "Ge50–H88": 1.53, "Si53–Ge50": 4.24}, "stiff_vibrations_per_cm": [2089, 2135, 3792], "bonded_neighbours_Å": {"Ge50": "H88 1.53, H75 1.54, Si47 2.39, Si42 2.40", "Si53": "F85 1.61, O79 1.64, Ge46 2.37, Ge45 2.38", "F85": "Si53 1.61", "H88": "Ge50 1.53"}, "hirshfeld_charges_e": {"Ge50": 0.09, "Si53": 0.31, "F85": -0.19, "H88": -0.06}, "gap_eV": {"r²SCAN+rVV10": 1.52, "HSE06-D3(BJ)": 1.93}, "band_edges_from_the_vacuum_eV": {"r²SCAN+rVV10": {"highest_filled": -4.75, "lowest_empty": -3.22}, "HSE06-D3(BJ)": {"highest_filled": -5.01, "lowest_empty": -3.08}}, "dipole_e_Å": 0.2}, {"state": "the leaving gas", "is": "a molecule of HF", "lengths_Å": {"F87–H86": 0.92}, "stiff_vibrations_per_cm": [4049], "bonded_neighbours_Å": {"H86": "F87 0.92", "F87": "H86 0.92"}, "hirshfeld_charges_e": {"H86": 0.22, "F87": -0.22}, "homo_lumo_gap_eV": {"r²SCAN+rVV10": 9.72, "HSE06-D3(BJ)": 10.73}}]}, "structures": {"about": "Positions in Å of the reacting groups and the atoms that hold them, with the vacuum along +z. The minima and saddles are r²SCAN+rVV10's. The slab is periodic in its plane, so two bonded atoms may be printed a cell apart.", "the path's start": "Si42 6.95 6.83 13.87; Ge45 9.64 4.23 13.88; Ge46 12.37 6.99 13.94; Si47 9.78 9.63 13.90; Si49 6.02 5.07 15.15; Ge50 8.83 7.77 15.06; Si53 10.58 6.03 15.18; H75 8.43 8.28 16.50; O79 11.05 5.69 16.70; F85 9.07 4.92 18.45; H86 8.46 5.64 18.43; F87 7.48 6.91 18.12; H88 7.87 7.48 17.44", "saddle 1": "Si42 6.95 6.83 13.85; Ge45 9.63 4.20 13.90; Ge46 12.36 7.04 13.91; Si47 9.81 9.62 13.88; Si49 6.05 5.07 15.17; Ge50 8.64 7.95 15.13; Si53 10.71 5.91 15.20; H75 8.17 8.48 16.49; O79 11.42 5.54 16.61; F85 9.82 4.46 18.40; H86 9.15 4.97 17.90; F87 8.40 5.75 16.97; H88 9.11 6.43 16.01", "saddle 2": "Si42 6.92 6.83 13.92; Ge45 9.59 4.14 13.88; Ge46 12.41 7.00 13.89; Si47 9.81 9.71 13.88; Si49 6.15 5.15 15.45; Ge50 8.57 8.11 15.10; Si53 10.95 5.61 15.17; H75 8.27 8.43 16.56; O79 12.02 4.99 16.24; F85 9.67 5.40 17.01; H86 8.67 5.54 16.90; F87 7.40 5.78 16.72; H88 9.80 6.99 15.31", "the path's end": "Si42 6.95 6.86 13.88; Ge45 9.65 4.16 13.84; Ge46 12.40 6.99 13.95; Si47 9.74 9.67 13.94; Si49 6.05 5.08 15.17; Ge50 8.12 8.48 15.21; Si53 11.12 5.44 15.21; H75 7.04 9.53 15.53; O79 12.21 4.53 16.02; F85 10.21 6.16 16.37; H86 8.89 5.89 17.38; F87 8.17 5.66 17.93; H88 8.61 7.99 16.57"}, "notes_on_the_results": {"doubts": ["The path's start lies 0.59 eV above the adsorbed complex. No path up to it was converged, so a higher saddle may lie there."]}, "run_times": ["search for the step's paths with the learned potential PET-MAD and D3(BJ) (88 atoms): 1,973 s on 16 vCPUs (Intel Xeon).", "starts for a second search with the learned potential PET-MAD and D3(BJ) (88 atoms): 273 s on 8 vCPUs (AMD EPYC).", "searches for saddles and their ends with a learned potential, and not DFT (88 atoms): 55 s on one shared H100.", "r²SCAN+rVV10 relaxation in VASP, with the learned potential PET-MAD choosing the steps, 14 runs (84 to 88 atoms): 386 to 2,497 s each on 32 vCPUs (AMD EPYC, Intel Xeon).", "r²SCAN+rVV10 single point in VASP, after a rough start in RPBE, 20 runs (84 to 88 atoms): 269 to 554 s each on 32 vCPUs (AMD EPYC, Intel Xeon).", "r²SCAN+rVV10 relaxation of a molecule in VASP, with the learned potential PET-MAD choosing the steps, 2 runs (2 atoms): 111 to 112 s each on 8 vCPUs (AMD EPYC).", "r²SCAN+rVV10 single point of a molecule in VASP, after a rough start in RPBE, 2 runs (2 atoms): 94 to 134 s each on 8 vCPUs (AMD EPYC).", "r²SCAN+rVV10 search for saddles and their ends in VASP, with the learned potential PET-MAD choosing the steps (88 atoms): 9,826 s on 32 vCPUs (AMD EPYC).", "search for the lowest product with the learned potential PET-MAD and D3(BJ), 2 runs (86 to 88 atoms): 248 to 397 s each on 16 vCPUs (AMD EPYC, Intel Xeon).", "first guesses at the step's saddles with the learned potential PET-MAD and D3(BJ) (86 atoms): 417 s on 16 vCPUs (AMD EPYC).", "relaxations with a learned potential, and not DFT (86 atoms): 27 s on one shared H100.", "checks of the proposed structures with the learned potential PET-MAD and D3(BJ) (86 atoms): 14 s on 8 vCPUs (AMD EPYC).", "rev-vdW-DF2 single point in VASP, after a rough start in RPBE, 7 runs (84 to 88 atoms): 246 to 414 s each on 16 vCPUs (AMD EPYC, Intel Xeon).", "RPBE single point in VASP, after a rough start in RPBE, 7 runs (84 to 88 atoms): 234 to 355 s each on 16 vCPUs (AMD EPYC, Intel Xeon).", "HSE06-D3(BJ) single point in VASP, after a rough start in RPBE, 7 runs (84 to 88 atoms): 641 to 1,356 s each on 32 vCPUs (AMD EPYC, Intel Xeon).", "rev-vdW-DF2 single point of a molecule in VASP, after a rough start in RPBE, 2 runs (2 atoms): 34 to 44 s each on 8 vCPUs (AMD EPYC).", "RPBE single point of a molecule in VASP, after a rough start in RPBE, 2 runs (2 atoms): 20 to 23 s each on 8 vCPUs (AMD EPYC).", "HSE06-D3(BJ) single point of a molecule in VASP, after a rough start in RPBE, 2 runs (2 atoms): 30 to 32 s each on 8 vCPUs (AMD EPYC).", "r²SCAN+rVV10 force constants by finite differences in VASP, 6 runs (84 to 88 atoms): 4,991 to 10,882 s each on 32 vCPUs (AMD EPYC).", "r²SCAN+rVV10 force constants by finite differences in VASP, 2 runs (2 atoms): 263 to 383 s each on 8 vCPUs (AMD EPYC).", "search for adsorbed complexes with the learned potential PET-MAD and D3(BJ), 2 runs (88 atoms): 485 to 763 s each on 16 vCPUs (AMD EPYC)."]}